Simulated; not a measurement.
{"formula": "Ba2Pd6CuP", "space_group": "R-3m", "property": "Bader charges", "method": {"name": "r²SCAN, with Bader's analysis of the density", "program": "our DFT code", "known_error": "In our tests on over 100 crystals, our DFT code's and VASP's mean charges of an element differed by 0.01 e in the median, and by about 0.3 e at most, in perchlorates, where our DFT code's match a calculation with all the electrons."}, "notes": ["A Bader charge is not an oxidation state: in a salt it's usually smaller, and in an alloy it also counts how the atoms share the space.", "Our own script averages the atoms' charges, and gives any maximum of the density on a bond between two like atoms of a non-metal or metalloid to those atoms.", "Electrons between the atoms, as in an electride, count as an atom's unless the density has a maximum there."], "structure": {"cell": {"a": 6.835, "c": 15.269}, "sites": [["Ba", "6c", 0, 0, 0.2082], ["Pd", "18h", 0.1351, 0.8649, 0.6136], ["Cu", "3a", 0, 0, 0], ["P", "3b", 0, 0, 0.5]], "relaxed_in": "r²SCAN", "starting_structure": "a calculated one from the Alexandria database"}, "values": {"mean_charges_e": {"Ba": 1.31, "Pd": -0.41, "Cu": -0.07, "P": -0.11}, "mean_basin_volumes_Å3": {"Ba": 25.4, "Pd": 21.0, "Cu": 13.5, "P": 15.4}}, "ground_state": {"method": "r²SCAN", "program": "our DFT code", "energy_above_hull_meV_per_atom": 89, "magnetic_order": "none"}, "run_times": {"this_property": ["Our DFT code, r²SCAN single point with Bader charges (10 atoms, 8×8×8 k-mesh): 37 s on 4 vCPUs (Intel Xeon)."]}}